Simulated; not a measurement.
{"formula": "MgAl2O4", "space_group": "Fd-3m", "property": "a dopant's or impurity's charge states, levels and formation energy", "of": {"defect": "Cl on O's site"}, "series": ["Guests on O's site in MgAl2O4 (Fd-3m)", "Cl on O's site in different crystals"], "results": {"r²SCAN": {"method": {"name": "r²SCAN supercell at one k-point, searched from several starting structures in PBEsol, corrected for its size, and set against HSE06's band edges, with the energies of the states that are stable or nearly so from a larger supercell of 182 atoms", "program": "VASP 6.6.1 for the supercells and the alignment of the band edges, and our DFT code for the host's permittivities, gap in HSE06 and competing phases, with our own scripts for the search, the relaxations and the size correction", "known_error": "As it's run here, 16 levels of single donors were 0.12 eV from measured ones on average, or 39% of their mean depth. It gave no value for 4 more, which may be the harder ones. The tests of the method as it's run here weren't blind: the calculation, and our rules for which values count, were refined after results on those cases had been seen, though nothing was fitted to them. With earlier builds and no larger supercell, a blind test missed our pass mark on 20 donors, whose depths were 0.15 eV from measured ones on average (75% of the mean depth). Formation energies were checked only for 8 interstitial 3d metals in Si, and were 0.43 eV (16%) from measured ones on average, and mostly too low.", "formation_energies": "They are VASP's, all lowered by 0.16 eV, which is our DFT code's difference from it on single points at a charge of +1, each with its own elements. That is because VASP's PAW files here are lighter."}, "values": {"host_band_gap_in_HSE06_eV": 7.18, "stable_charges": [1, 0], "further_charges_may_be_stable": true, "transition_levels": [{"charges": "+1/0", "above_valence_band_eV": null, "below_conduction_band_eV": null}], "formation_energy_with_fermi_level_at_valence_band_top_eV": {"+1": -2.21, "0": null, "-1": 12.44}, "formation_energy_with_fermi_level_in_mid_gap_eV": 1.39, "growth_for_these_energies": {"favours_the_defect": "most", "chemical_potentials_from_elements_at_0_K_eV": {"Cl": -2.88, "O": -5.51}, "in_equilibrium_with": ["elemental Al", "solid MgCl₂ from the Materials Project", "solid Al₂O₃ from the Materials Project"]}}, "bader_charges": {"method": "Bader's partition of r²SCAN's density in our DFT code, on VASP's structures and spins, in units of e. They are usually much smaller than formal charges.", "by_the_cell's_charge": {"+1": {"guest": -0.91, "atom_that_it_replaces": -1.73, "nearest_neighbours": [{"element": "Mg", "count": 1, "mean_charge": 1.75, "in_the_perfect_crystal": 1.75}, {"element": "Al", "count": 3, "mean_charge": 2.58, "in_the_perfect_crystal": 2.59}]}}}, "second_code": {"method": "Our DFT code repeated the stable states in r²SCAN as single points on VASP's structures and spins, with its own PAW files and its own energies of the elements. It then searched each for a lower electronic state, with the spin free and the atoms held. The structures, the band edges, any change in a larger supercell and any hydrogen-like estimate are taken from the first calculation, so those aren't checked.", "formation_energy_from_the_elements_in_mid_gap": {"VASP_eV": 4.18, "dft_eV": 4.02, "difference_as_percent": -3.7}, "search_by_charge": {"+1": "It found no state more than 0.05 eV lower."}}}, "HSE06": {"method": {"name": "HSE06 supercell at one k-point, with the atoms relaxed from where r²SCAN left them after a search in PBEsol, and corrected for its size, with r²SCAN's changes of energy in a larger supercell of 182 atoms", "program": "Our DFT code, after the semilocal runs in VASP 6.6.1, with our own scripts for the search, the relaxations and the size correction", "known_error": "As it's run here, 19 levels of single donors were 0.10 eV from measured ones on average, or 32% of their mean depth. It gave no value for 1 more, which may be the harder ones. The tests of the method as it's run here weren't blind: the calculation, and our rules for which values count, were refined after results on those cases had been seen, though nothing was fitted to them. With an earlier build of VASP, no larger supercell and the atoms held, a blind test missed our pass mark on 20 donors, whose depths were 0.13 eV from measured ones on average (59% of the mean depth)."}, "values": {"host_band_gap_eV": 7.18, "stable_charges": [1, 0], "further_charges_may_be_stable": true, "transition_levels": [{"charges": "+1/0", "above_valence_band_eV": null, "below_conduction_band_eV": null}]}}, "DD-RSH-CAM": {"method": {"name": "DD-RSH-CAM supercell at one k-point, with the atoms relaxed from where r²SCAN left them after a search in PBEsol, and corrected for its size, with r²SCAN's changes of energy in a larger supercell of 182 atoms", "program": "Our DFT code, after the semilocal runs in VASP 6.6.1, with our own scripts for the search, the relaxations and the size correction", "known_error": "As it's run here, 20 levels of single donors were 0.15 eV from measured ones on average, or 50% of their mean depth, and mostly too deep. The tests of the method as it's run here weren't blind: the calculation, and our rules for which values count, were refined after results on those cases had been seen, though nothing was fitted to them. With an earlier build of VASP, no larger supercell and the atoms held, a blind test missed our pass mark on 17 donors, whose depths were 0.19 eV from measured ones on average (79% of the mean depth)."}, "values": {"host_band_gap_eV": 9.23, "stable_charges": null, "transition_levels": [{"charges": "+1/-1", "above_valence_band_eV": null, "below_conduction_band_eV": null}]}}}, "agreement": "The functionals r²SCAN and HSE06 agree that this defect can turn positive (a donor level), and that it is stable at a charge of +1 and 0. A level counts here however deep it is, and needn't dope the crystal. Further charges may be stable in each. The defect has no settled list of charges in DD-RSH-CAM. No level has a value in two of them. Levels that aren't settled in r²SCAN, HSE06 and DD-RSH-CAM are left out of this comparison, and may differ more. These results aren't independent: the hybrids start from r²SCAN's structures and spins, or from each other's, and try no other charge, and r²SCAN takes HSE06's band edges.", "formation_energy_from_the_elements_in_mid_gap": {"about": "The guest comes from its element at 0 K, and any atom that it replaces returns to its own, so no compound limits their chemical potentials. The Fermi level is in the middle of HSE06's gap, and each method has its own lowest charge there. The elements have r²SCAN's structures and magnetic orders in each method, but for weak moments and moves worth under 0.05 eV, and any change that r²SCAN found in a larger supercell is added in each. Unless it's noted otherwise, the r²SCAN and rev-vdW-DF2 values are VASP's, shifted by our DFT code's difference from it on single points in r²SCAN. The HSE06 value comes from the same code and supercells as its levels, with no dispersion forces. The rev-vdW-DF2 value comes from single points in VASP on r²SCAN's structures and spins, at each charge within 0.5 eV of the lowest in r²SCAN. HSE06's and rev-vdW-DF2's formation energies haven't been checked against measurements.", "r²SCAN": {"program": "VASP, shifted towards our DFT code", "charge": 1, "energy_eV": 4.02}, "HSE06": {"program": "our DFT code", "charge": 1, "energy_eV": 4.02, "by_charge_with_fermi_level_at_valence_band_top_eV": {"+1": 0.43}}, "rev-vdW-DF2": {"program": "VASP, shifted towards our DFT code", "charge": 1, "energy_eV": 4.0}, "agreement": {"on_the_sign": "they agree", "spread_eV": 0.02, "spread_as_percent_of_the_mean_size": 0}}, "explaining_quantities": {"about": "These are for the first supercell, and the charges that came out stable, except those whose energy is only an estimate. Each functional relaxes from the last one's structure, and stops once it's predicted to gain under 8 meV more (16 in r²SCAN, after its first step), so distances may be a few hundredths of an Å off its own minimum, or still the last one's. One k-point can split bonds that should be equal, by as much as 6% for a soft centre in a narrow gap, and so a splitting of that size doesn't show a real distortion. A guest's move off its site may be false too. Orbitals are Kohn–Sham ones at the supercell's one k-point, which misses the band edges, and count from that functional's own valence-band top with no correction for the cell's charge, so they aren't transition levels. The nearest atoms needn't all be bonded.", "host_band_edges_on_r²SCAN's_structure_with_the_mean_potentials_aligned": {"r²SCAN": {"valence_band_top_eV": 0.0, "conduction_band_bottom_eV": 6.2}, "HSE06": {"valence_band_top_eV": -0.86, "conduction_band_bottom_eV": 6.32}}, "host_static_permittivity_in_r²SCAN_principal_values": [8.0, 8.0, 8.0], "r²SCAN": {"moments_and_shares": "within VASP's atomic spheres", "nearest_atoms_of_the_replaced_atom_Å": {"Al": [1.92, 1.92, 1.92], "Mg": [1.94]}, "by_charge": {"+1": {"no_atom_moved_in_this_functional": true, "nearest_atoms_Å": {"Al": [2.31, 2.34, 2.34], "Mg": [2.36], "O": [2.86, 2.86, 2.86, 2.87, 2.88]}, "guest_off_its_site_Å": 0.44, "largest_move_of_a_host_atom_Å": 0.86, "the_cell's_moment_μB": 0, "highest_filled_orbital": {"eV": 0.01, "percent_on_the_guest": 4}, "lowest_empty_orbital": {"eV": 6.94, "percent_on_the_guest": 1}}}}, "HSE06": {"moments_and_shares": "Hirshfeld's and Voronoi's, in our DFT code", "nearest_atoms_of_the_replaced_atom_Å": {"Al": [1.92, 1.92, 1.92], "Mg": [1.94]}, "by_charge": {"+1": {"nearest_atoms_Å": {"Al": [2.3, 2.33, 2.34], "Mg": [2.38], "O": [2.84, 2.84, 2.84]}, "guest_off_its_site_Å": 0.42, "largest_move_of_a_host_atom_Å": 0.86, "the_cell's_moment_μB": 0, "highest_filled_orbital": {"eV": 0.01, "percent_on_the_guest": 5}, "lowest_empty_orbital": {"eV": 7.94, "percent_on_the_guest": 1}}}}, "DD-RSH-CAM": {"moments_and_shares": "Hirshfeld's and Voronoi's, in our DFT code", "nearest_atoms_of_the_replaced_atom_Å": {"Al": [1.91, 1.91, 1.91], "Mg": [1.95]}, "by_charge": {"+1": {"is_settled": false, "nearest_atoms_Å": {"Al": [2.31, 2.34, 2.34], "Mg": [2.34], "O": [2.84, 2.85, 2.85]}, "guest_off_its_site_Å": 0.43, "largest_move_of_a_host_atom_Å": 0.82, "the_cell's_moment_μB": 0, "highest_filled_orbital": {"eV": 0.01, "percent_on_the_guest": 7}, "lowest_empty_orbital": {"eV": 10.05, "percent_on_the_guest": 1}}, "-1": {"is_settled": false, "nearest_atoms_Å": {"Al": [2.37, 2.44, 2.49], "Mg": [2.41], "O": [2.77, 2.87, 2.88, 2.92, 2.94, 2.96, 2.96]}, "guest_off_its_site_Å": 0.37, "largest_move_of_a_host_atom_Å": 1.18, "the_cell's_moment_μB": 0, "highest_filled_orbital": {"eV": 5.4, "percent_on_the_guest": 4}, "lowest_empty_orbital": {"eV": 10.18, "percent_on_the_guest": 2}}}}}, "structure": {"host": {"relaxed_in": "r²SCAN", "relaxed_by": "our DFT code", "origin_choice": 2, "cell": {"a": 8.085}, "sites": [["Mg", "8a", 0.125, 0.125, 0.125], ["Al", "16d", 0.5, 0.5, 0.5], ["O", "32e", 0.2636, 0.2636, 0.2636]], "starting_structure": "a measured one from the Crystallography Open Database"}, "defect_in_r²SCAN": {"supercell_vectors_Å": [[-8.085, -4.042, 4.042], [-4.042, 4.042, 8.085], [-4.042, 8.085, -4.042]], "the_16_nearest_atoms_from_the_guest_by_charge_Å": {"+1": [["Al", 0.11, 2.3, 0.11], ["Al", 0.14, 0.14, 2.33], ["Al", 2.33, 0.14, 0.14], ["Mg", -1.37, -1.35, -1.37], ["O", 2.01, 0.25, 2.01], ["O", 0.23, 2.03, 2.0], ["O", 2.0, 2.03, 0.22], ["O", -2.02, -2.03, 0.28], ["O", 0.29, -2.03, -2.02], ["O", -2.04, 0.3, -2.04], ["O", -1.75, 0.04, 2.32], ["O", 2.32, 0.04, -1.76], ["O", 0.04, -1.76, 2.32], ["O", 2.32, -1.76, 0.04], ["O", -1.79, 2.31, 0.01], ["O", 0.02, 2.31, -1.79]]}}}, "notes": {"on all the methods": ["Charges from +1 to −1 were calculated, in a supercell of 84 atoms whose images lie 9.9 Å apart. There, at one mean-value k-point, away from Γ, VASP relaxed 28 defect structures with PBEsol, and then, with r²SCAN, the best at each charge that the defect held. A relaxation stops, often at its first step in the second functional, once it is predicted to gain under 4 meV more in the first or 8 meV in the second (16 after its first step), and that gain is counted. One that runs out of steps may have up to 50 meV left. The size correction (after Kumagai and Oba) uses a static permittivity of 8.0. Of the structures in PBEsol, 16 began from random distortions, at charges of +1 and −1, and nine of these came to no usable end. Where PBEsol left other forms near the best there, the lowest few were relaxed in r²SCAN too. That stage found no clearly lower state that is counted.", "At a charge of −1 the extra electrons spread widely from each of the search's usual starting structures that settled in PBEsol, whose conduction band lies too low. So four distorted starting structures were relaxed again at a k-point where that band lies 0.95 eV higher. The lowest structure that kept those electrons localised was relaxed in r²SCAN at the usual k-point, and kept them there too.", "Only the nearest neighbours are listed, so longer bonds may be left out.", "Every value leaves out spin–orbit coupling, which in r²SCAN hardly changes the host's gap.", "The host was relaxed with its symmetry kept. On a coarser k-mesh that both codes took, VASP's gap with the supercell's PAW files differs from our DFT code's in HSE06 by −0.018 eV (−0.3%), and in DD-RSH-CAM by −0.079 eV (−0.9%). The conduction-band bottom is set by our DFT code's gap, so depths below it from VASP's cells would change by as much against VASP's own.", "DD-RSH-CAM's share of exact exchange comes from the electronic permittivity in r²SCAN, and wasn't made self-consistent. Fitted to the screening in the random-phase approximation on r²SCAN's bands, its inverse range is 1.50 Å⁻¹.", "The search can still miss a lower structure. In 91 settled defects of a random sample, twelve further random starting structures at each charge that they held lowered the least energy at some Fermi level by over 0.1 eV in 11, in r²SCAN's first supercell. The median of those falls was 0.4 eV (17% of the gap), and the largest 1.9 eV. Counting unstable charges too, 27 of 424 states fell by over 0.1 eV. This record's values include no such further random structures.", "To scale any error here, 0.1 eV is 1.4% of this crystal's gap in HSE06. The tests and other runs of ours that the methods' notes cite mostly used earlier builds of the programs."], "on r²SCAN": ["Aligned by the mean electrostatic potential, HSE06's valence-band top lies 0.86 eV below r²SCAN's, and its conduction-band bottom 0.11 eV above r²SCAN's, whose gap is 6.20 eV with the supercell's settings. Unless it is said below, a deep level stays put while those edges move, so its depth changes by that edge's shift.", "With r²SCAN, VASP also relaxed the states that are stable or nearly so in a larger supercell, of 182 atoms whose images lie 12.8 Å apart, and corrected them likewise. That changed their energies by −0.08 eV at +1. The results include those changes, while the structures are the first cell's. Any other charge takes the change of the nearest one that was repeated. Counting from the valence-band top, the first cell alone gave (+1/0) not settled.", "The level (+1/0) isn't settled: at a charge of 0, the search for a trapped electron found, as its lowest, one that has at most a quarter of its orbital on any one atom, and whose depth this method can't give. It isn't known whether the defect can turn negative.", "At a charge of +1, it has 3 Al at 2.31 to 2.34 Å and 1 Mg at 2.36 Å, where O had 3 Al at 1.92 Å and 1 Mg at 1.94 Å, and lies 0.4 Å off the site, and one Mg atom has moved 0.9 Å away from the defect's site.", "At a charge of −1 it or the atoms near it can rearrange, but the best such structure that was found misses being stable by 0.36 eV where it comes nearest: it has 3 Al at 2.35 to 2.47 Å, 1 Mg at 2.43 Å and 1 O at 2.77 Å, where O had 3 Al at 1.92 Å, 1 Mg at 1.94 Å and 1 O at 2.55 Å, and lies 0.4 Å off the site, and one O atom has moved 1.2 Å off its site.", "These further numbers aren't settled. A state at a charge of 0 isn't counted, since a carrier might trap itself more deeply. If it is counted, then by r²SCAN's own states, at +1, 0 and −1, (+1/0) lies 0.80 eV inside the conduction band. At a charge of 0 the search for a trapped electron found one that is bound by 0.24 eV, but only 20% of it lies on its leading atom. The distortion that traps the electron costs 2.33 eV, so that its light would peak at 4.61 eV.", "These numbers aren't settled, and are only for information. With the Fermi level at the valence-band top, the formation energy came out at 4.89 eV or less at a charge of 0. A bound isn't a run's energy, but that of the next charge with a weakly bound carrier added.", "Cl₂ and O₂ are taken as no richer than at 1000 K and 1 bar, and all else is at 0 K. With the Fermi level less than 2.21 eV above the valence-band top its energy is below zero, so it would form until it had pushed the Fermi level back.", "The supercell's shape and volume were held, and the strain around this Cl reaches its images, so the formation energies may be too high or too low.", "HSE06 often makes so wide a gap too narrow, by a few tenths of an eV or, in the widest, by over 2 eV, so levels may lie further from one edge or both than is given, and one just inside the true gap may be missed. The edges' error also passes into the formation energies of charged states, and of those with a shallow or localised carrier.", "The chemical potentials rest on energies at 0 K in r²SCAN, by our DFT code, of the elements, the host and any competing phases, each relaxed within its symmetry and searched for lower magnetic states in small cells. Those phases were picked from lists of known and predicted crystals by earlier calculations and learned potentials' estimates, so one may have been missed. Unmeasured cells that seem to be only the host with a little of the guest weren't counted."], "on HSE06": ["Our DFT code then relaxed the perfect cell and four of the defect's structures in HSE06, on the same lattice. The perfect cell's atoms hardly moved. The valence-band top and the gap of 7.18 eV are HSE06's by our DFT code for the crystal's own cell, whose atoms were relaxed likewise, but on a k-mesh and with its symmetry kept. That hardly changed the gap.", "At each structure's end our DFT code searched for a lower electronic state, with the net spin free. The atoms were held in that search, so it can miss a state that is lower only once they have moved. For the states that count it found none more than 0.03 eV lower.", "With r²SCAN, VASP also relaxed the states that are stable or nearly so in a larger supercell, of 182 atoms whose images lie 12.8 Å apart, and corrected them likewise. That changed their energies by −0.08 eV at +1. HSE06 wasn't run in that cell, and its energies at those charges are given the same changes. Any other charge takes the change of the nearest one that was repeated.", "As the Fermi level rises through the gap, the defect's charge goes from +1 to 0. (+1/0) isn't settled: at a charge of 0, the search for a trapped electron found, as its lowest, one that has at most a quarter of its orbital on any one atom, and whose depth this method can't give. It isn't known whether the defect can turn negative.", "Counting from the valence-band top, the study from r²SCAN's energies, in the same gap, has (+1/0) not settled.", "At a charge of +1, it has 3 Al at 2.30 to 2.34 Å and 1 Mg at 2.38 Å, where O had 3 Al at 1.92 Å and 1 Mg at 1.94 Å, and lies 0.4 Å off the site, and one Mg atom has moved 0.9 Å away from the defect's site.", "At a charge of −1 it can rearrange, but the best such structure that was found misses being stable by 0.11 eV where it comes nearest: it has 3 Al at 2.36 to 2.48 Å, 1 Mg at 2.42 Å and 3 O at 2.78 to 2.87 Å, where O had 3 Al at 1.92 Å, 1 Mg at 1.94 Å and 2 O at 2.55 to 2.87 Å, and lies 0.4 Å off the site, and one O atom has moved 1.2 Å off its site.", "In HSE06 some of the charge is in a band at a charge of 0, so that state is left out.", "The defect's own relaxation in HSE06 gained 0.01 eV at +1 and 0.01 eV at −1.", "These further numbers aren't settled. A state at a charge of 0 isn't counted, since some of the charge is in a band. A state at a charge of 0 isn't counted, since a carrier is held only weakly or loosely, and a distortion that wasn't calculated might trap it. If they are counted, then by HSE06's own states, at +1, 0 and −1, (+1/0) lies 0.40 eV inside the conduction band, and the uncounted state at a charge of 0 misses being stable by 0.73 eV. The energy of an electron in a wide orbital depends on the cell. At its one k-point, the perfect crystal's lowest empty level lies 0.78 eV above the conduction-band bottom, and the electron gains up to 0.17 eV by exchange with itself.", "HSE06 often makes so wide a gap too narrow, by a few tenths of an eV or, in the widest, by over 2 eV, so levels may lie further from one edge or both than is given, and one just inside the true gap may be missed."], "on DD-RSH-CAM": ["Our DFT code then relaxed the perfect cell and four of the defect's structures in DD-RSH-CAM, on the same lattice. The perfect cell's atoms moved by up to 0.01 Å, which gained 0.05 eV, and the defect's structures were given the same moves beforehand. The valence-band top and the gap of 9.24 eV are DD-RSH-CAM's by our DFT code for the crystal's own cell, whose atoms were relaxed likewise, but on a k-mesh and with its symmetry kept. That narrowed the gap by 0.02 eV. DD-RSH-CAM's share of exact exchange falls from 100% at short range to 34% at long range, which is the inverse of the crystal's electronic permittivity, and is half way between at 0.3 Å.", "At each structure's end our DFT code searched for a lower electronic state, with the net spin free. The atoms were held in that search, so it can miss a state that is lower only once they have moved. For the states that count it found none more than 0.03 eV lower.", "With r²SCAN, VASP also relaxed the states that are stable or nearly so in a larger supercell, of 182 atoms whose images lie 12.8 Å apart, and corrected them likewise. That changed their energies by −0.08 eV at +1. DD-RSH-CAM wasn't run in that cell, and its energies at those charges are given the same changes. Any other charge takes the change of the nearest one that was repeated.", "As the Fermi level rises through the gap, the defect's charge seems to go from +1 to −1. (+1/−1) isn't settled: at a charge of 0, the search for a trapped electron found, as its lowest, one that has at most a quarter of its orbital on any one atom, and whose depth this method can't give. Whatever that state's energy, the charges +1 and −1 cross 8.63 eV above the valence-band top and 0.60 eV below the conduction-band bottom, so the donor level is at least that deep. The charge of −1 may not be stable at all, since the state at a charge of 0 may lie lower.", "Counting from the valence-band top, the study from r²SCAN's energies, in HSE06's gap of 7.2 eV, has (+1/0) not settled.", "At a charge of +1, it has 3 Al at 2.31 to 2.34 Å and 1 Mg at 2.34 Å, where O had 3 Al at 1.91 Å and 1 Mg at 1.95 Å, and lies 0.4 Å off the site, and one Mg atom has moved 0.8 Å away from the defect's site. At a charge of −1, it has 3 Al at 2.37 to 2.49 Å, 1 Mg at 2.41 Å and 3 O at 2.77 to 2.88 Å, where O had 3 Al at 1.91 Å, 1 Mg at 1.95 Å and 2 O at 2.54 to 2.87 Å, and lies 0.4 Å off the site, and one O atom has moved 1.2 Å off its site.", "In DD-RSH-CAM some of the charge is in a band at a charge of 0, so that state is left out.", "The defect's own relaxation in DD-RSH-CAM gained 0.03 eV at +1 and 0.04 eV at −1.", "These further numbers aren't settled. A state at a charge of 0 isn't counted, since some of the charge is in a band. A state at a charge of 0 isn't counted, since a carrier is held only weakly or loosely, and a distortion that wasn't calculated might trap it. If they are counted, then by DD-RSH-CAM's own states, at +1, 0 and −1, the metastable (+1/0) lies 0.05 eV below the conduction-band bottom, and the uncounted state at a charge of 0 misses being stable by 0.73 eV. The energy of an electron in a wide orbital depends on the cell. At its one k-point, the perfect crystal's lowest empty level lies 0.83 eV above the conduction-band bottom, and the electron gains up to 0.65 eV by exchange with itself.", "In our tests on oxides of Zn, Cd or main-group metals, DD-RSH-CAM's gap was usually wider than the measured one, in nine of them by 0.7 eV on average. So this gap may be too wide, and levels may lie nearer one edge or both than is given."]}, "run_times": ["HSE06 single point, with a search for lower states, in our DFT code (84 atoms): 163 s on 8 vCPUs (AMD EPYC).", "HSE06 relaxation, with a search for lower states, in our DFT code, 5 runs (84 atoms): 75 to 1,198 s each on 8 vCPUs (AMD EPYC, Intel Xeon).", "HSE06 band edges of the host in our DFT code (14 atoms): 12 s on 16 vCPUs (AMD EPYC).", "HSE06 relaxation of the host's own cell in our DFT code (14 atoms): 20 s on 8 vCPUs (AMD EPYC).", "HSE06 band edges of the host in our DFT code (14 atoms): 80 s on 8 vCPUs (Intel Xeon).", "DD-RSH-CAM single point, with a search for lower states, in our DFT code (84 atoms): 335 s on 8 vCPUs (AMD EPYC).", "DD-RSH-CAM relaxation, with a search for lower states, in our DFT code, 5 runs (84 atoms): 305 to 2,302 s each on 8 vCPUs (AMD EPYC, Intel Xeon).", "DD-RSH-CAM band edges of the host in our DFT code (14 atoms): 18 s on 16 vCPUs (AMD EPYC).", "DD-RSH-CAM relaxation of the host's own cell in our DFT code (14 atoms): 108 s on 8 vCPUs (Intel Xeon).", "DD-RSH-CAM band edges of the host in our DFT code (14 atoms): 52 s on 8 vCPUs (AMD EPYC).", "HSE06 single point of a reference in our DFT code, 2 runs (2 atoms): 6 to 10 s each on 8 vCPUs (AMD EPYC).", "r²SCAN single point, with a search for lower states, in our DFT code, 2 runs (84 atoms): 27 to 34 s each on 8 vCPUs (AMD EPYC).", "r²SCAN single point of a reference in our DFT code, 2 runs (2 atoms): 4 to 9 s each on 8 vCPUs (AMD EPYC)."]}